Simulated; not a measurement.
{"formula": "Ca3Ni8Pd", "space_group": "R-3m", "property": "plasma frequency and Fermi velocity", "method": {"name": "r²SCAN", "program": "The DFT code and BoltzTraP2 26.3.1", "known_error": "In our tests on 28 metals, its plasma frequencies missed the measured ones by 13% in the median and were mostly too high, most of all in the magnets Fe and FeSn, at 1.7 and 2.6 times the measured."}, "notes": ["BoltzTraP2 interpolated the bands from 396 irreducible k-points. The sums over the Fermi surface are at 300 K, without spin–orbit coupling. The plasma frequency is Drude's, unscreened. All electrons are taken to have one mean free path λ, which isn't calculated. Correlations that make electrons heavier are left out.", "These are the figures of the magnetic order that is given, and can change much with that order.", "The remaining notes are on the crystal's structure and ground state.", "r²SCAN can give a metal moments that are too large, or that the real one lacks, and can choose the wrong order."], "caution": "The crystal's structure or ground state is in some doubt; see the notes after the results.", "structure": {"cell": {"a": 4.956, "c": 24.833}, "sites": [["Ca", "3a", 0, 0, 0], ["Ca", "6c", 0, 0, 0.138], ["Ni", "6c", 0, 0, 0.3327], ["Ni", "18h", 0.1662, 0.8338, 0.256], ["Pd", "3b", 0, 0, 0.5]], "relaxed_in": "r²SCAN", "starting_structure": "a calculated one from the Open Quantum Materials Database"}, "values": {"plasma_frequency_eV": 3.16, "rms_fermi_velocity_1e5_m_per_s": 3.06, "resistivity_times_mean_free_path_1e-16_ohm_m2": 16.9, "lowest_plasma_frequency_eV": 2.58, "highest_plasma_frequency_eV": 3.41, "resistivity_times_mean_free_path_along_best_axis_1e-16_ohm_m2": 14.3, "resistivity_times_mean_free_path_along_worst_axis_1e-16_ohm_m2": 26.3, "spin_polarisation_of_current_percent": 21}, "ground_state": {"method": "r²SCAN", "program": "dft", "energy_above_hull_meV_per_atom": 0, "magnetic_order": "ferromagnetic", "kind_of_order_is_decided_in_this_method": false}, "notes_on_the_results": {"notes": ["The plasma frequency is 3.41 eV in the ab plane and 2.58 along c, with a root mean square of 3.16.", "The resistivity times λ is 14.3 × 10⁻¹⁶ Ω m² in the ab plane and 26.3 along c, with a harmonic mean of 16.9.", "The mean plasma frequency is 2.46 eV for the majority spin and 1.99 eV for the minority spin, which add in squares. In these sums the two spins have 0.16 and 0.44 states per eV and atom, with root-mean-square velocities of 4.64 and 2.24 × 10⁵ m/s. With one relaxation time, the current's spin polarisation is 21%, in favour of the majority spin.", "The remaining notes are on the crystal's structure and ground state.", "The magnetic order is undecided, since the lowest states are too close to rank with confidence."]}, "run_times": {"this_property": ["r²SCAN single point with band energies, 5 runs (12 atoms, 512 k-points, spin-polarised): from 21 s (bands at 58 k-points) to 56 s (bands at 320 k-points) on 16 vCPUs (AMD EPYC), summing to 3.5 min.", "BoltzTraP2, band interpolation and Boltzmann transport, 3 runs (12 atoms, 21 bands): from 8 s (58 irreducible k-points) to 9 s (396 irreducible k-points) on 4 vCPUs (AMD EPYC), summing to 25 s.", "Together these used 58 vCPU-minutes."]}}